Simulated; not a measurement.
{"formula": "Li2CuAsO4", "space_group": "Pmn2_1", "property": "refractive index and optical absorption", "method": {"name": "r²SCAN by independent particles, moved to HSE06's gap, without excitons, local fields, phonons or spin–orbit coupling", "program": "dft", "known_error": "In our tests on 54 crystals with direct gaps over 1.2 eV, it missed the refractive index measured below the gap by 3% on average, while Abbe numbers were about a quarter too high, and absorption near the edge was often only half the measured."}, "notes": ["The onsets share the error of HSE06's gap. In our tests on 80 compounds of Cu or Ag, HSE06 missed the measured gap by 0.35 eV on average, and was usually too narrow.", "The remaining notes are on the crystal's structure and ground state.", "r²SCAN binds monovalent Cu in oxides too weakly against divalent Cu and the metal, by about 0.1 eV for each Cu atom in our test against measurement. So it makes Cu₂O unstable against CuO and Cu, though the real one is stable.", "r²SCAN puts Cu's and Ag's filled d levels too high, so such a compound's gap is typically 0.8 to 1.5 eV too narrow, and can close."], "caution": "Some of these results are doubtful; see the notes after them.", "structure": {"cell": {"a": 6.363, "b": 5.374, "c": 5.088}, "sites": [["Li", "4b", 0.2498, 0.172, 0], ["Cu", "2a", 0, 0.2925, 0.4942], ["As", "2a", 0, 0.6728, 0.0066], ["O", "2a", 0, 0.3715, 0.9073], ["O", "2a", 0, 0.6904, 0.3383], ["O", "4b", 0.2149, 0.8241, 0.8855]], "relaxed_in": "r²SCAN", "starting_structure": "a calculated one from the Alexandria database"}, "values": {"refractive_index_at_long_wavelengths": 1.82, "electronic_permittivity": 3.3, "refractive_index_at_589_nm": 1.87, "refractive_index_at_589_nm_by_polarisation": {"along a": 1.87, "along b": 1.86, "along c": 1.88}, "birefringence_at_long_wavelengths": 0.015, "birefringence_at_589_nm": 0.02, "abbe_number": null, "onset_of_direct_absorption_at_1_per_μm_eV": 2.86, "onset_above_band_gap_eV": 0.34, "onset_of_direct_absorption_at_10_per_μm_eV": 4.58, "direct_absorption_at_589_nm_per_μm": 0, "efficiency_of_an_ideal_solar_cell_0.5_μm_thick_by_direct_absorption_percent": 5.4}, "ground_state": {"method": "r²SCAN", "program": "dft", "energy_above_hull_meV_per_atom": 52, "magnetic_order": "none"}, "notes_on_the_results": {"notes": ["Every transition is moved up by 1.53 eV, which makes the least direct gap 2.82 eV, as in HSE06. The band gap in HSE06 is 2.52 eV, and without phonons nothing is absorbed between the two.", "The transition across r²SCAN's least direct gap, at Γ, is forbidden or nearly so: its Kane energy 2|p|²/m is under 0.01 eV. No transition at that point up to 3.0 eV higher has a mean Kane energy of 1 eV.", "The polarisations' onsets lie close together: their spread, from where one reaches 1 per μm to where all do, is 0.01 eV.", "Up to 10 eV, the mean ε₂, smoothed by 0.1 eV, has peaks of 1.4 at 4.8 eV and 2.7 at 9.4 eV.", "The mean index rises by 0.0569 from 656 to 486 nm, for an Abbe number of 15.3, which doesn't count, since with phonons the crystal would absorb some of that light across its indirect gap.", "Sunlight (AM1.5G) offers 5.9 mA/cm² above the band gap of 2.52 eV, of which a film 500 nm thick on a mirror, with no reflection at its front, absorbs 2.7 by direct transitions. With only the radiative loss of a perfect absorber with that gap, a film's efficiency would be 5.4%. That is as uncertain as the absorption near the edge.", "The shift exceeds the gap that it corrects, so the strength of the absorption near the edge is uncertain."]}, "run_times": {"this_property": ["HSE06 single point with band energies (16 atoms, 108 k-points, bands at 6 k-points): 34 s on 16 vCPUs (Intel Xeon).", "r²SCAN single point with independent-particle optics (16 atoms, 200 k-points, 100-point k-mesh for the optics, 106 bands, k·p interpolation between the k-points): 57 s on 4 vCPUs (Intel Xeon).", "r²SCAN single point with independent-particle optics (16 atoms, 200 k-points, 1 k-point for the optics, 21 empty bands): 41 s on 4 vCPUs (Intel Xeon).", "Together these used 16 vCPU-minutes."]}}